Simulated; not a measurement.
{"formula": "MgSn2O3", "space_group": "Pnma", "property": "point defect", "of": {"defect": "In on Sn's site", "site": ["Sn", "4c", 0.2677, 0.25, 0.5037]}, "method": {"name": "HSE06 supercell at one k-point, with the atoms held where r²SCAN left them after a search in PBEsol, and corrected for its size", "program": "VASP 6.6.1, with our DFT code for the band gap and the permittivities, and pydefect 0.10.1 for the correction", "known_error": "Twenty donors' levels were 0.13 eV from measured ones on average, but the eight deeper than 0.1 eV were 0.3 off and the worst 1.2; it binds localised holes less deeply than our study in r²SCAN, by up to 2 eV in the widest gaps."}, "notes": ["VASP then ran HSE06 on four of the defect's structures and on the perfect cell, with the atoms held. Those are the states that were stable in r²SCAN or might become so, and the hybrid hasn't tested any other charge. The valence-band top is the perfect cell's highest level, moved by r²SCAN's step from its k-point to the true top, and the gap of 1.6 eV is HSE06's by our DFT code. These values leave out spin–orbit coupling, which hardly changes the ground state's gap.", "Only the nearest neighbours are listed, so longer bonds may be left out.", "The remaining notes are on the crystal's structure and ground state.", "The gap in r²SCAN is typically 20 to 30% too narrow, by our tests."], "values": {"host_band_gap_eV": 1.62, "stable_charges": [0, -1], "further_charges_may_be_stable": true, "transition_levels": [{"charges": "0/-1", "above_valence_band_eV": 0.37, "below_conduction_band_eV": 1.25}]}, "structure": {"cell": {"a": 6.298, "b": 3.62, "c": 16.485}, "sites": [["Mg", "4c", 0.2205, 0.25, 0.1681], ["Sn", "4c", 0.2677, 0.25, 0.5037], ["Sn", "4c", 0.3571, 0.25, 0.8326], ["O", "4c", 0.0409, 0.25, 0.2675], ["O", "4c", 0.088, 0.25, 0.0513], ["O", "4c", 0.1771, 0.25, 0.6346]], "relaxed_in": "r²SCAN", "starting_structure": "a calculated one from the Open Quantum Materials Database"}, "ground_state": {"method": "r²SCAN", "program": "our DFT code", "energy_above_hull_meV_per_atom": 101, "magnetic_order": "none"}, "notes_on_the_results": {"notes": ["Charges from +1 to −1 were calculated, in a supercell of 96 atoms whose images lie 9.6 Å apart. There, at one mean-value k-point, away from Γ, VASP relaxed eight defect structures with PBEsol, and then, with r²SCAN, the best at each charge that the defect held. A relaxation stops, often at its first step in the second functional, once it is predicted to gain under 4 meV more in the first or 8 meV in the second, and that gain is counted. One that runs out of steps may have up to 50 meV left. The size correction (after Kumagai and Oba) uses a static permittivity of 12 to 20 by axis. Of two sites it is on the one that is lowest at a charge of −1, by 0.02 eV in PBEsol. Its other charges were started only there, and on another site its levels may differ.", "As the Fermi level rises through the gap, the defect's charge goes from 0 to −1. (0/−1) lies 0.37 eV above the valence-band top and 1.25 eV below the conduction-band bottom. No positive state was found to be stable in the gap (but no starting structure put a second hole into the first one's distortion).", "Counting from the valence-band top, the study from r²SCAN's energies, in the same gap, has (0/−1) at 0.43 eV. That study's energy at a charge of 0 isn't plain r²SCAN's, whose self-interaction tends to spread a carrier. The trapped hole's energy is taken from its orbital, as calculated in the same structure without that carrier.", "At a charge of −1, it has 4 O at 2.32 to 2.34 Å, where Sn had 4 O at 2.17 to 2.23 Å. At a charge of 0, with one unpaired electron and 31% of the atoms' spin on one In, it has 4 O at 2.22 to 2.27 Å, where Sn had 4 O at 2.17 to 2.23 Å.", "With self-interaction taken out, the study in r²SCAN traps a hole 0.43 eV from the valence-band top, at a charge of 0. Methods can differ by half an eV or more on such a carrier, even on one structure."]}, "run_times": {"this_property": ["Our DFT code, r²SCAN single point (24 atoms, 30 k-points): 14 s on 4 vCPUs (AMD EPYC).", "Our DFT code, HSE06 single point with band energies (24 atoms, 64 k-points, bands at 1 k-point): 2.7 min on 32 vCPUs (AMD EPYC).", "Our DFT code, r²SCAN single point with band energies (24 atoms, 64 k-points, bands at 4 k-points): 30 s on 4 vCPUs (AMD EPYC).", "Our DFT code, r²SCAN DFPT Γ-point phonons, permittivity and Born charges with their ground state (24 atoms, 48 k-points, 231-point k-mesh for the density and further k-points of its own for the field's response): 4.8 min on 16 vCPUs (AMD EPYC).", "pydefect, finite-size charge corrections, 17 runs: 2 to 6 s each on 4 vCPUs, summing to 59 s.", "Its runs, timed or not, include those on the perfect crystal, and the semilocal search for the defect's structures."]}}